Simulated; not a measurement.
{"formula": "K4LaNp3S8", "space_group": "R-3m", "property": "effective masses", "method": {"name": "r²SCAN+rVV10 without spin–orbit coupling or phonons, as the bare bands' conductivity masses, averaged over each edge's carriers at 300 K", "program": "The DFT code and BoltzTraP2 26.3.1", "known_error": "We have no test on magnets or on f bands, whose masses depend strongly on the functional."}, "notes": ["A carrier's mass is the harmonic mean over directions.", "The distance to the next band is the least at one k-point, among the states within 0.1 eV of the edge.", "A density-of-states mass is that of one band with both spins which would hold as many carriers.", "Spin–orbit coupling splits a degenerate valence top, and can make the holes' density-of-states mass lighter.", "The moments are held in their order, which a real crystal may have lost at 300 K. Another order, even of nearly the same energy, can halve or double a heavy mass.", "The calculated cell is nearly 4 copies of a smaller one. That folds the bands, so the next band can be the same one, brought from another wavevector.", "In reality an actinide's 5f bands are much changed by spin–orbit coupling and by correlation, which are left out, so the figures for any edge that is made of them are only a rough guide.", "The remaining notes are on the crystal's structure and ground state.", "A partly filled 5f shell has several states in r²SCAN, and a calculation can end in one that is up to 0.1 eV per atom above the lowest, with another gap and another ranking of the magnetic orders.", "The ground state's moments on neptunium are the spins alone, without the orbital moments that spin–orbit coupling brings. The real moments on neptunium, and their order, may be quite different, or they may vanish.", "r²SCAN puts the filled 5f levels of neptunium too high and the empty ones too low, so the real gap may be much wider than r²SCAN's.", "The ground state's two gaps alone don't show whether spin–orbit coupling has inverted the bands.", "With spin–orbit coupling a gap in r²SCAN+rVV10 is usually too narrow, unless the bands are inverted, so it needn't be nearer the real one than the gap without.", "r²SCAN+rVV10 can choose the wrong magnetic order, or give one to a crystal that really has none."], "caution": "Some of these results are doubtful; see the notes after them.", "structure": {"cell": {"a": 8.361, "c": 21.747}, "sites": [["K", "3a", 0, 0, 0], ["K", "9e", 0.5, 0, 0], ["La", "3b", 0, 0, 0.5], ["Np", "9d", 0.5, 0, 0.5], ["S", "6c", 0, 0, 0.2353], ["S", "18h", 0.164, 0.836, 0.0967]], "relaxed_in": "r²SCAN+rVV10", "starting_structure": "a calculated one from the Alexandria database"}, "values": {"electron_mass_mₑ": 0.54, "electron_masses_by_direction_mₑ": {"in the ab plane": 0.47, "along c": 0.8}, "electron_density_of_states_mass_mₑ": 0.56, "effective_density_of_conduction_states_at_300_K_per_cm3": 1.1e+19, "distance_to_the_next_conduction_band_of_its_spin_eV": 0.0, "distance_to_the_conduction_bottom_of_the_other_spin_eV": 0.41, "hole_mass_mₑ": 1.6, "hole_masses_by_direction_mₑ": {"in the ab plane": 1.1, "along c": 20}, "hole_density_of_states_mass_mₑ": 2.1, "effective_density_of_valence_states_at_300_K_per_cm3": 7.9e+19, "distance_to_the_next_valence_band_of_its_spin_eV": 0.0, "distance_to_the_valence_top_of_the_other_spin_eV": 2.17}, "ground_state": {"method": "r²SCAN+rVV10", "program": "dft", "energy_above_hull_meV_per_atom": 0, "magnetic_order": "ferromagnetic", "kind_of_order_is_decided_in_this_method": false}, "notes_on_the_results": {"notes": ["Two bands of one spin meet at the conduction bottom, to within 5 meV.", "Two bands of one spin meet at the valence top, to within 5 meV.", "The gap of these bands, 0.65 eV, is well under HSE06's, 1.52, so their edges may be other states than the real ones, or have other shapes.", "The remaining notes are on the crystal's structure and ground state.", "The magnetic order is undecided, since the lowest states are too close to rank with confidence.", "The gap depends on the order: in r²SCAN+rVV10 and on the same k-points, another state, with opposed spins and no net moment, has a gap that is 0.15 eV wider."]}, "run_times": {"this_property": ["r²SCAN+rVV10 single point with band energies, 6 runs (16 atoms, 98 k-points, spin-polarised): from 1.8 min (bands at 19 k-points) to 5.2 min (bands at 253 k-points) on 16 vCPUs (Intel Xeon), summing to 19 min.", "BoltzTraP2, band interpolation and Boltzmann transport (16 atoms, 12 bands, 478 irreducible k-points): 9 s on 4 vCPUs (AMD EPYC).", "Together these used 5.1 vCPU-hours."]}}